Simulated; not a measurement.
{"conductor": "IrAl (CsCl type)", "boundary": "Σ53 (6-41)[11-2] symmetric tilt boundary", "disorientation_deg": 27.5, "series": ["The resistance of grain boundaries in IrAl (CsCl type): symmetric tilt about [11-2]", "The resistance of the Σ53 (6-41)[11-2] symmetric tilt boundary in cubic conductors"], "method": "Landauer transmission at zero bias between two semi-infinite perfect crystals, from plane-wave PAW DFT in our DFT code, in r²SCAN, PBEsol, LAK (the meta-GGA of Lebeda, Aschebrock and Kümmel) and PBEsol+SOC (with spin–orbit coupling), all on one structure. The junction's potential comes from a slab of 235 atoms, with about 15 Å or more of each crystal, k-points that span 57 Å or more, Fermi–Dirac occupations at 300 K and no search for lower electronic states. Each crystal's potential comes from a bulk run of its own. The plane waves fade out smoothly around 570 eV in r²SCAN, 330 eV in PBEsol, 570 eV in LAK and 330 eV in PBEsol+SOC. The conductance per area, G, is averaged over the electrons' energies at 300 K, with the atoms at rest, and is summed over 1,324 inequivalent k-points in r²SCAN, which the program refined. With G₁ and G₂ the perfect crystals' ballistic conductances, the specific resistance is 1/G − (1/G₁ + 1/G₂)/2, a formula that takes the arriving electrons' directions to be randomised. 1 fΩ m² is 10⁻¹⁵ Ω m². In r²SCAN, PBEsol, LAK and PBEsol+SOC we left out the program's second self-consistent run, at 300 K and on refined k-points.", "structure_found_by": "The clean boundary is flat, ordered and at 0 K. 852 trials on interatomic potentials, ranked by the learned potential PET-MAD, proposed its forms, at the crystal's own composition. r²SCAN relaxed the best in a periodic bicrystal, whose boundaries are about 12 Å apart, and this is the lowest that ended soundly, or the simplest that ties with it. It was then set between two perfect crystals at r²SCAN's lattice, which were held at the offset of that bicrystal's grains, and r²SCAN relaxed the 19 Å between them again, in a slab with about 7 Å or more of each.", "tests": "On 15 ordered grain boundaries in 11 conductors, 25 Å of each crystal in the slab changed the resistance by at most 0.5%. Relaxing a region about 10 Å thicker around each of those boundaries changed its resistance by at most 2%. As a second code, SIESTA with TBtrans repeated 200 of our smaller ordered boundaries in PBEsol, on the same structures and by the same formula. Of those, 95 had a guest, and 183 were drawn at random. It gave no result on 2 more. Our DFT code's whole resistance differed from SIESTA's by a median 1.3%, and by at most 20%.", "lab_check": "We found no usable measurement of the resistance of a boundary or fault in such a compound. On elemental metals' clean boundaries this method missed its lab check, as in earlier studies, since real polycrystals resisted up to several times as much.", "doubts": ["Some of these results are doubtful; see the notes after them."], "results": {"r²SCAN": {"specific_resistance_fOhm_m2": 8.24, "conductance_per_fOhm_m2": 0.0873, "perfect_crystal's_ballistic_conductance_per_fOhm_m2": 0.311, "percent_of_channels_reflected": 71.9, "program's_estimate_of_the_k_sum's_error_in_the_conductance_percent": 0.8}, "PBEsol": {"specific_resistance_fOhm_m2": 7.25, "conductance_per_fOhm_m2": 0.09705, "perfect_crystal's_ballistic_conductance_per_fOhm_m2": 0.327, "percent_of_channels_reflected": 70.3, "program's_estimate_of_the_k_sum's_error_in_the_conductance_percent": 0.7}, "LAK": {"specific_resistance_fOhm_m2": 9.92, "conductance_per_fOhm_m2": 0.07431, "perfect_crystal's_ballistic_conductance_per_fOhm_m2": 0.283, "percent_of_channels_reflected": 73.7, "program's_estimate_of_the_k_sum's_error_in_the_conductance_percent": 0.8}, "PBEsol+SOC": {"specific_resistance_fOhm_m2": 8.03, "conductance_per_fOhm_m2": 0.08867, "perfect_crystal's_ballistic_conductance_per_fOhm_m2": 0.308, "percent_of_channels_reflected": 71.2, "program's_estimate_of_the_k_sum's_error_in_the_conductance_percent": 0.8}}, "range_across_methods_as_percent_of_their_mean": 32.0, "resistivity_that_one_such_boundary_across_a_line_every_10_nm_would_add_uOhm_cm": {"r²SCAN": 82.4, "PBEsol": 72.5, "LAK": 99.2, "PBEsol+SOC": 80.3}, "copper_calculated_likewise": {"boundary": "Σ5 (210)[001] symmetric tilt boundary", "specific_resistance_fOhm_m2": {"r²SCAN": 0.142, "PBEsol": 0.14, "LAK": 0.146}, "this_boundary's_over_that": {"r²SCAN": 58, "PBEsol": 52, "LAK": 68}}, "the_boundary": {"about": "In r²SCAN, for the clean boundary in the periodic bicrystal. A bond joins unlike atoms within 3.24 Å. An atom is disturbed if its neighbours lie, as a root mean square, over a tenth of the shortest bond from their places in either grain.", "lattice_constants_A": [2.994, 2.994, 2.994], "energy_J_m2": 1.624, "excess_volume_A3_per_A2": 0.51, "repeat's_area_A2": 65.2, "the_boundary's_plane_is": "no mirror or glide plane", "disturbed_atoms_per_nm2": 35.3, "net_bonds_missing_per_nm2": 15.3, "shortest_distances_A": {"bicrystal": {"Al–Al": 2.7, "Al–Ir": 2.37, "Ir–Ir": 2.48}, "bulk": {"Al–Al": 2.99, "Al–Ir": 2.59, "Ir–Ir": 2.99}}}, "its_electrons": {"method": "r²SCAN", "percent_reflected_at_0.15_eV_below_the_Fermi_level_at_it_and_0.15_eV_above": [65, 73, 71], "least_and_most_Bader_charge_e": {"between_the_crystals": {"Al": [2.04, 2.33], "Ir": [-2.88, -1.9]}, "in_the_lower_crystal": {"Al": 2.33, "Ir": -2.32}}}, "structure": {"repeat_in_the_plane_A": [[7.3328, 0.0, 0.0], [-1.2221, 8.8973, 0.0]], "lower_crystal": {"fills_the_heights_below_A": 3.041, "vectors_A": [[7.3328, 0.0, 0.0], [-1.2221, 8.8973, 0.0], [-2.4443, 1.6787, 0.4112]], "atoms_A": [["Ir", 1.84, 5.181, 6.228], ["Al", 1.84, 7.699, 6.845]]}, "atoms_between_A": [["Al", 0.624, 1.492, 3.139], ["Ir", 3.071, 2.332, 3.358], ["Al", 5.516, 3.167, 3.551], ["Ir", 0.625, 4.008, 3.758], ["Al", 3.074, 4.848, 3.963], ["Ir", 5.517, 5.689, 4.165], ["Al", 0.631, 6.531, 4.37], ["Ir", 3.07, 7.375, 4.577], ["Al", 5.514, 8.22, 4.787], ["Ir", 1.852, 0.159, 4.993], ["Al", 4.293, 0.998, 5.215], ["Ir", 6.74, 1.831, 5.399], ["Al", 1.856, 2.671, 5.622], ["Ir", 4.309, 3.507, 5.807], ["Al", -0.581, 4.343, 6.034], ["Ir", 1.854, 5.19, 6.198], ["Al", 4.31, 6.029, 6.414], ["Ir", -0.589, 6.881, 6.602], ["Al", 1.846, 7.726, 6.861], ["Ir", 4.3, 8.564, 7.031], ["Al", 0.628, 0.517, 7.295], ["Ir", 3.087, 1.343, 7.471], ["Al", 5.541, 2.166, 7.727], ["Ir", 0.65, 3.009, 7.852], ["Al", 3.12, 3.831, 8.065], ["Ir", 5.538, 4.696, 8.252], ["Al", 0.629, 5.549, 8.478], ["Ir", 3.098, 6.368, 8.594], ["Al", 5.553, 7.237, 8.854], ["Ir", 0.633, 8.078, 9.071], ["Al", 4.289, 0.044, 9.363], ["Ir", 6.772, 0.849, 9.53], ["Al", 1.869, 1.604, 9.928], ["Ir", 4.313, 2.528, 9.966], ["Al", 6.784, 3.312, 10.137], ["Ir", 1.91, 4.195, 10.225], ["Al", 4.266, 5.118, 10.594], ["Ir", -0.597, 5.948, 10.671], ["Al", 1.897, 6.723, 10.812], ["Ir", 4.343, 7.584, 10.971], ["Ir", 3.172, 0.17, 11.643], ["Al", -0.571, 8.259, 12.02], ["Ir", 0.676, 2.03, 12.218], ["Al", 0.691, 4.601, 12.257], ["Ir", 5.56, 3.845, 12.256], ["Al", 3.126, 2.945, 12.269], ["Al", 5.484, 1.273, 12.365], ["Ir", 4.32, 7.809, 13.453], ["Al", 1.823, 7.168, 13.545], ["Ir", -0.584, 6.136, 13.728], ["Al", 4.25, 5.314, 13.806], ["Ir", 1.927, 4.408, 14.27], ["Al", 6.785, 3.52, 14.395], ["Al", 1.883, 1.745, 14.513], ["Ir", 4.28, 2.749, 14.581], ["Ir", 6.757, 1.064, 14.943], ["Al", 4.247, 0.284, 15.059], ["Ir", 0.646, 8.286, 15.454], ["Al", 5.559, 7.451, 15.574], ["Ir", 3.089, 6.607, 15.833], ["Al", 0.625, 5.776, 15.969], ["Ir", 5.543, 4.941, 16.226], ["Al", 3.118, 4.069, 16.428], ["Ir", 0.646, 3.227, 16.635], ["Al", 5.538, 2.385, 16.761], ["Ir", 3.075, 1.562, 17.023], ["Al", 0.616, 0.727, 17.188], ["Ir", 4.29, 8.782, 17.435], ["Al", 1.84, 7.936, 17.619], ["Ir", -0.612, 7.091, 17.897], ["Al", 4.293, 6.258, 18.038], ["Ir", 1.847, 5.413, 18.27], ["Al", -0.59, 4.567, 18.437], ["Ir", 4.301, 3.729, 18.675], ["Al", 1.85, 2.887, 18.856], ["Ir", 6.73, 2.05, 19.081], ["Al", 4.282, 1.213, 19.253], ["Ir", 1.842, 0.377, 19.491], ["Al", 5.501, 8.433, 19.682], ["Ir", 3.059, 7.592, 19.901], ["Al", 0.615, 6.748, 20.102], ["Ir", 5.498, 5.9, 20.324], ["Al", 3.061, 5.067, 20.508], ["Ir", 0.616, 4.226, 20.719], ["Al", 5.506, 3.385, 20.925], ["Ir", 3.059, 2.548, 21.128], ["Al", 0.611, 1.706, 21.333], ["Ir", 5.499, 0.868, 21.533], ["Al", 3.054, 0.029, 21.748]], "upper_crystal": {"fills_the_heights_above_A": 21.847, "vectors_A": [[-7.3328, 0.0, 0.0], [1.2221, -8.8973, 0.0], [2.4443, -1.6787, 0.4112]], "atoms_A": [["Ir", 4.271, 3.716, 18.66], ["Al", 4.271, 1.198, 19.277]]}}, "notes_on_the_results": {"doubts": ["In r²SCAN, PBEsol, LAK and PBEsol+SOC: a crystal's potential in the slab strays from its bulk's by over 0.15 eV somewhere, so the slab may be too short.", "In the transmission's longer slab r²SCAN leaves a force of 0.23 eV/Å on a relaxed atom."]}, "run_times": ["r²SCAN relaxation between two leads, in our DFT code (157 atoms): 184 s on 32 vCPUs (AMD EPYC).", "r²SCAN transmission in our DFT code, in which at least one calculation stopped for want of memory: 638 s on 32 vCPUs (AMD EPYC).", "r²SCAN transmission in our DFT code (235 atoms): 805 s on one H100.", "PBEsol transmission in our DFT code (235 atoms): 556 s on one H100.", "LAK transmission in our DFT code, in which at least one calculation stopped for want of memory: 598 s on 32 vCPUs (AMD EPYC).", "LAK transmission in our DFT code (235 atoms): 998 s on one H100.", "PBEsol+SOC transmission in our DFT code (235 atoms): 3,483 s on one H100."]}